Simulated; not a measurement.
{"formula": "PuSi2", "space_group": "I4_1/amd", "property": "relaxed structure and formation energy", "method": {"name": "r²SCAN", "program": "dft", "known_error": "On compounds of Pa to Cm in our tests, with or without rVV10, it missed over 50 measured formation enthalpies by 0.07 to 0.08 eV per atom and 147 volumes by 2.2% on average."}, "notes": ["A learned potential took the relaxation's first steps, and DFT finished it. No distortion of lower symmetry was looked for, except any that an order of spins or orbitals brings, so the crystal may be unstable against one.", "The values with spin–orbit coupling rest on a further run, with no atom moved and the spins started along c. All the others leave it out. With Pa to Cm we haven't tested the coupling's effect on the formation energy against measurement, and it can differ much between functionals and between programs.", "The hull is built from a list of measured and predicted phases of these elements, in the same method. Most of those were relaxed by a learned potential and then loosely by DFT, which in a few left the potential's cell as it was.", "In our tests the cohesive energies of Th to Cm missed by up to 1 eV per atom.", "The density takes Pu's mass number as 244.", "The states at the Fermi level are averaged over about 0.1 eV.", "A real form can lie above another if it is made at high pressure or temperature. DFT can also misrank two forms, as r²SCAN puts rutile above anatase, and hcp Co above bcc.", "A partly filled 5f shell has several states in r²SCAN, and a calculation can end in one that is up to 0.1 eV per atom above the lowest, with another gap and another ranking of the magnetic orders. In our tests, r²SCAN's volumes for metals with moments on plutonium ran from 6% too small to 10% too large.", "The moments on plutonium are the spins alone, without the orbital moment, which opposes the spin and is usually as large or larger. The real moments on plutonium, and their order, may be quite different, and in many such metals they vanish. With five 5f electrons plutonium's real moment is about 1 μB at most, and with six it is zero, so a larger spin here doesn't mean a larger real moment.", "Plutonium has no stable isotope, so this crystal is radioactive.", "DFT can miss strong correlation in the 5f bands of plutonium, so the real states at the Fermi level may be quite different.", "r²SCAN can give a metal moments that are too large, or that the real one lacks, and can choose the wrong order."], "caution": "Some of these results are doubtful; see the notes after them.", "structure": {"origin_choice": 2, "cell": {"a": 4.029, "c": 13.968}, "sites": [["Pu", "4a", 0, 0.75, 0.125], ["Si", "8e", 0, 0.25, 0.292]], "relaxed_in": "r²SCAN", "before_relaxation": {"source": "a measured one from the Crystallography Open Database", "space_group": "I4_1/amd", "origin_choice": 2, "cell": {"a": 3.967, "c": 13.72}, "sites": [["Pu", "4a", 0, 0.75, 0.125], ["Si", "8e", 0, 0.25, 0.292]]}}, "values": {"formation_energy_eV_per_atom": -0.589, "energy_above_hull_meV_per_atom": 21, "cohesive_energy_eV_per_atom": 4.78, "band_gap_eV": 0.0, "states_at_fermi_level_per_eV_per_atom": 0.47, "unenhanced_sommerfeld_coefficient_mJ_per_K2_per_mol_of_atoms": 1.1, "density_g_per_cm3": 8.79, "volume_Å3_per_atom": 18.9, "magnetic_order": "antiferromagnetic", "kind_of_order_is_decided_in_this_method": true, "net_moment_μB_per_formula_unit": 0.0, "formation_energy_with_spin_orbit_eV_per_atom": -0.573, "band_gap_with_spin_orbit_eV": 0.0, "states_at_fermi_level_with_spin_orbit_per_eV_per_atom": 0.96, "dimensions_of_bonding": 3, "is_polar": false, "nearest_neighbours_Å": {"Si–Si": 2.32, "Pu–Si": 3.08}, "neighbours": {"Pu": "12 Si at 3.08 Å", "Si": "3 Si (1 at 2.32 and 2 at 2.33 Å) and 6 Pu at 3.08 Å"}, "lowest_mixture_of_other_formulas": [{"formula": "Pu2Si3", "space_group": "Cmcm", "share_of_atoms": 0.833, "formation_energy_eV_per_atom": -0.639, "structure_is_from": "Alexandria"}, {"formula": "Si", "share_of_atoms": 0.167}], "energy_above_that_mixture_meV_per_atom": -57}, "measured": ["Measured at an unlisted temperature: a = 3.967 Å and c = 13.720 Å (International Conference on Peaceful Uses of Atomic Energy, Geneva 1958: Proceedings 8, 826, 1955; COD 1537743). The relaxed volume is 5.0% larger. In the measured cell, the relaxed fractional coordinates put every atom within 0.01 Å of its measured place.", "Measured: density 9.12 g/cm³ (pycnometric).", "Measured: density 9.12 g/cm³ (α, tetragonal, theoretical density).", "Measured: volume 17.99 Å³/atom (diffraction)."], "notes_on_the_results": {"notes": ["Its volume ends 5% larger than in the measured structure from which it began, which is beyond the usual error.", "The formation energy is relative to distorted δ-Pu (not its usual form, antiferromagnetic in r²SCAN, unlike the real metal) and diamond Si.", "The crystal lies 21 meV per atom above another structure of this formula, one from the Materials Project in space group P6/mmm. That structure has a formation energy of −0.610 eV per atom and 18.8 Å³ per atom, and is listed with 3 atoms in its primitive cell. On its own mesh of k-points, that structure's gap is zero in r²SCAN. The Materials Project or the COD lists a sample in that space group.", "The relaxed crystal is itself among the listed phases, one from the Materials Project, and the Materials Project or the COD lists a sample in its space group.", "In its magnetic order, a distortion strains the crystal by up to 0.5%, which is averaged out in the structure that is given.", "Spin–orbit coupling's change in the states at the Fermi level is so large that it may come from a sharp peak in the density of states, and is then unreliable."]}, "run_times": {"relaxation_and_ground_state": ["r²SCAN single point, 7 runs (6 atoms, spin-polarised): from 14 s (100 k-points) to 58 s (400 k-points, light settings) on 4 vCPUs (AMD EPYC), summing to 3.9 min.", "r²SCAN single point, 12 runs (spin-polarised): from 21 s (12 atoms, 196 k-points, light settings) to 3.5 min (24 atoms, 128 k-points, light settings) on 16 vCPUs (AMD EPYC), summing to 14 min.", "r²SCAN relaxation, 5 runs (spin-polarised): from 32 s (6 atoms, 400 k-points, 7 steps) to 3.8 min (12 atoms, 200 k-points, 5 steps) on 16 vCPUs (AMD EPYC), summing to 9.9 min.", "r²SCAN single point with band energies (12 atoms, 432 k-points, bands at 282 k-points, spin-polarised): 75 s on 16 vCPUs (AMD EPYC).", "r²SCAN single point with density of states (12 atoms, 96 k-points, 768-point k-mesh for the density of states, spin-polarised): 31 s on 16 vCPUs (AMD EPYC).", "r²SCAN+SOC single point with density of states (12 atoms, 96 k-points, 768-point k-mesh for the density of states): 7.4 min on 16 vCPUs (AMD EPYC).", "Together these used 9.2 vCPU-hours."]}}